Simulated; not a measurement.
{"formula": "LaY4Mg", "space_group": "P4/mmm", "property": "orbital make-up of the electronic states", "method": {"name": "r²SCAN, with Löwdin's projections of the states", "program": "our DFT code", "known_error": "In our tests on 61 crystals, our DFT code and VASP agreed within 0.05 eV on a centre and 1 point on a share nine times in ten, but another choice of orbitals often changes a share by 10 to 60% of itself, and typically moves a centre by 0.1 eV, or by 0.3 for an early metal's d and 0.7 for a metal's p."}, "notes": ["Our DFT code projects the states on free atoms' orbitals, made orthogonal by Löwdin's method, and our own script averages over energy, so counts and shares are approximate.", "The remaining notes are on the crystal's structure and ground state.", "r²SCAN can give a metal moments that are too large, or that the real one lacks, and can choose the wrong order."], "values": {"filled_shells": null, "shares_at_the_fermi_level_percent": null}, "structure": {"cell": {"a": 3.77, "c": 13.674}, "sites": [["La", "1a", 0, 0, 0], ["Y", "2g", 0, 0, 0.3558], ["Y", "2h", 0.5, 0.5, 0.1816], ["Mg", "1d", 0.5, 0.5, 0.5]], "relaxed_in": "r²SCAN", "starting_structure": "a calculated one from the Alexandria database"}, "ground_state": {"method": "r²SCAN", "program": "our DFT code", "energy_above_hull_meV_per_atom": 24, "magnetic_order": "antiferromagnetic"}, "notes_on_the_results": {"notes": ["A run for this analysis departs from the ground state's: the energy differs by over 25 meV per atom and a moment differs by 0.30 μB. So one of the two isn't converged, or they are in different states. For that reason its figures, which follow, don't count as the crystal's values. Filled states per atom, of the shells that this analysis covers, with their centre, and in brackets their mean energies around the 10% and the 90% mark: La 5d, 2.5 electrons at −0.92 eV (−1.93 to −0.22); La 4f, 0.1 electrons at −0.45 eV (−1.21 to −0.08); Y 4d, 2.1 electrons at −0.86 eV (−2.15 to −0.16). Energies are from the Fermi level, and states are counted down to −12 eV, or −17 for La 5d and Y 4d. A shell may have gaps between its marks, and a little weight in a distant band can pull either one far out. The d shells of La and Y are wide enough to take in part of their neighbours' states, so their counts can be too high. The f shell of La is empty in the free atom, so what is counted in it is mixed in from other states, and depends much on the projection.", "A run for this analysis departs from the ground state's: the energy differs by over 25 meV per atom and a moment differs by 0.30 μB. So one of the two isn't converged, or they are in different states. For that reason its figures, which follow, don't count as the crystal's values. States at the Fermi level, per eV and per atom of each element: La 5d 0.757, La 4f 0.086 and Y 4d 0.950. So the states there are 14% La 5d, 2% La 4f, 68% Y 4d and 17% in other orbitals. The d shells of La and Y are wide enough to take in part of their neighbours' states, so their shares can be too high. All the states, of both spins, per eV and atom: 0.931 at the Fermi level. Below it they average 1.339 over 0.3 eV and 1.162 over 1.5 eV, and above it 1.508 and 1.250. Within 1.5 eV of the Fermi level, and averaged over about 0.1 eV, that density is highest (1.65) at +0.10 eV. It is lowest (0.79) at the lower end of that range."]}, "run_times": {"this_property": ["Our DFT code, r²SCAN single point with density of states, 4 runs (6 atoms, 1,445-point k-mesh for the density of states, spin-polarised): from 87 s (300 k-points) to 4.5 min (784 k-points) on 16 vCPUs (Intel Xeon), summing to 9.5 min."]}}